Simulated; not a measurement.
{"material": "amorphous Si₉₅Ba₅ oxynitride with 19% N", "family": "silicate glasses and oxynitrides", "design": {"base": "Si", "second": "Ba", "second_percent": 5, "third": null, "third_percent": 0, "fourth": null, "fourth_percent": 0, "nitrogen": 19}, "nominal_atomic_percent": {"Ba": 1.8, "N": 12.17, "O": 51.87, "Si": 34.16}, "method": "One cell of this glass, which learned potentials quenched from the melt and DFT then relaxed. One cell's values scatter about the glass's. Springs kept the hot anions from pairing. So fast a quench leaves more disorder than a real glass has, and the composition may really crystallise or unmix. VASP then calculated the cells in r²SCAN+rVV10 at one k-point, without spin. A cell counts as relaxed if no force is over 0.15 eV/Å. A learned potential proposes how the ions follow a strain or a field, and directions in which it slides are pinned. That can leave one cell's modulus a fifth too high. The moduli are Voigt's averages, an upper bound. Neighbours are counted within 1.32 times the cation's usual distance to its three nearest anions, and their means are over the cations. The mean bond length averages each kind of bond's median. The formation energy is from the elements' crystals and molecules, whose runs had their own cutoff and k-meshes, with no correction. The electrons' responses are plain r²SCAN's. The spectrum is of independent electrons on a finer mesh, with the empty bands raised by HSE06's shift. Tauc's line is fitted where α is 30,000 to 200,000 per cm, and no gap is given where it ends well below the cells' lowest transitions. The index is at 633 nm, from ε∞ in a finite field, with that spectrum's dispersion.", "check_against_measurements": {"summary": "Against measurements on dense films and bulk glasses of oxides and oxynitrides, this method's mean error, and its root-mean-square error in a change, were: density 1% low and 5% (45 cases); Young's modulus 18% low and 21% (29 cases); index 1% high and 3% (34 cases); dielectric constant κ 3% low and 37% (76 cases); Tauc gap 13% low and 23% (31 cases, and 1 with no value). Over amorphous materials of all sorts, they were 1% high and 2% for 50 bond lengths, and 1% high and 13% for 53 coordination numbers. No formation energy or thermal conductivity was compared.", "properties": {"density": {"bar": "met", "least_change_taken_as_resolved": "12%"}, "Young's modulus": {"bar": "missed, with an error in a change of 21% (23% among films), against a bar of 11% and 64% for predicting no change", "least_change_taken_as_resolved": "26%"}, "refractive index": {"bar": "missed, with an error in a change of 4.1% among films, against a bar of 3.5% and 19% for predicting no change", "least_change_taken_as_resolved": "7%"}, "dielectric constant κ": {"bar": "missed, with an error in a change of 37% (45% among films), against a bar of 15% and 90% for predicting no change", "least_change_taken_as_resolved": "57%"}, "Tauc gap": {"bar": "missed, with an error in a change of 23%, against a bar of 9% and 39% for predicting no change", "least_change_taken_as_resolved": "26%"}, "mean bond length": {"bar": "missed, with an error in a change of 2.7% among films, against a bar of 2% and 22% for predicting no change", "least_change_taken_as_resolved": "4%"}, "mean coordination number": {"bar": "missed, with an error in a change of 13% (15% among films), against a bar of 10% and 69% for predicting no change", "least_change_taken_as_resolved": "17%"}}}, "atoms_in_the_cell": {"Ba": 2, "N": 12, "O": 52, "Si": 34}, "density_g_per_cm3": 2.612, "youngs_modulus_gpa": 73.926, "mean_coordination": 4.111, "mean_bond_length_angstrom": 1.758, "formation_energy_ev_per_atom": -2.561, "static_dielectric_constant": 5.479, "refractive_index": 1.588, "tauc_gap_ev": 5.034, "bulk_modulus_gpa": 46.561, "shear_modulus_gpa": 29.92, "electronic_dielectric_constant": 2.483, "hse06_gap_between_levels_at_gamma_ev": 4.473, "failures": [], "structure_from_the_learned_potential": {"cubic_cell_side_angstrom": 11.262, "positions_angstrom": {"Ba": [[3.089, 0.597, 6.905], [7.835, 0.172, 11.258]], "N": [[9.285, 8.381, 2.51], [1.168, 8.736, 10.654], [10.343, 10.095, 0.589], [2.467, 4.243, 1.924], [10.839, 10.632, 3.391], [0.337, 4.929, 2.811], [1.369, 10.343, 8.223], [1.957, 10.124, 1.96], [2.601, 6.149, 3.998], [5.31, 4.264, 1.641], [0.654, 1.854, 2.7], [1.706, 5.563, 6.578]], "O": [[3.494, 8.727, 3.698], [9.124, 1.099, 5.012], [9.187, 0.95, 2.429], [10.452, 1.696, 0.358], [0.865, 2.918, 10.022], [1.42, 5.378, 9.423], [4.216, 7.394, 5.818], [4.066, 4.117, 10.686], [4.143, 4.81, 5.846], [10.81, 7.182, 6.117], [2.409, 0.06, 4.006], [4.118, 10.98, 11.08], [9.664, 3.411, 2.062], [6.725, 8.673, 3.66], [6.188, 6.36, 7.05], [10.218, 9.459, 9.208], [1.611, 7.235, 1.689], [3.573, 8.57, 0.613], [5.329, 6.491, 11.143], [7.477, 1.986, 9.855], [8.64, 7.126, 7.4], [6.784, 8.998, 7.271], [1.396, 7.66, 8.128], [7.495, 7.679, 0.679], [9.455, 4.893, 6.266], [4.836, 10.628, 2.902], [1.786, 8.212, 5.581], [9.985, 7.559, 11.138], [5.804, 9.106, 10.661], [2.028, 3.534, 4.537], [3.555, 1.736, 9.635], [8.823, 9.792, 4.688], [7.341, 11.17, 3.261], [10.378, 4.36, 8.707], [6.806, 4.469, 10.502], [5.152, 11.073, 7.817], [9.483, 2.346, 7.189], [8.563, 7.04, 4.786], [7.837, 4.097, 8.162], [10.768, 0.734, 9.334], [2.9, 3.677, 8.173], [3.821, 6.068, 8.16], [1.617, 0.692, 11.041], [7.076, 7.317, 9.336], [5.793, 10.544, 5.361], [9.159, 5.867, 1.698], [10.23, 11.072, 7.031], [3.473, 9.006, 9.295], [5.461, 3.273, 8.607], [10.911, 4.798, 0.092], [3.586, 1.992, 1.022], [7.652, 0.275, 7.054]], "Si": [[1.064, 0.109, 2.982], [6.158, 10.22, 3.818], [2.61, 4.922, 5.222], [6.424, 7.599, 10.752], [3.039, 7.628, 4.74], [10.327, 1.96, 1.943], [9.356, 6.508, 6.109], [6.963, 3.36, 9.303], [5.567, 4.906, 0.156], [11.014, 10.677, 8.388], [4.225, 9.428, 10.659], [2.397, 5.248, 8.131], [1.847, 8.966, 9.041], [10.305, 9.668, 2.147], [8.992, 7.356, 1.143], [1.341, 3.451, 3.009], [3.277, 10.195, 3.094], [8.956, 0.016, 3.837], [6.343, 10.548, 6.938], [1.984, 8.667, 0.911], [0.208, 4.395, 9.893], [3.193, 1.024, 11.045], [0.311, 1.477, 10.488], [1.821, 5.822, 2.495], [9.308, 3.905, 7.566], [9.085, 0.882, 6.616], [10.357, 4.801, 1.635], [4.015, 3.235, 9.265], [8.327, 8.421, 3.974], [1.058, 7.187, 6.614], [4.642, 6.123, 6.731], [3.872, 3.597, 1.241], [7.127, 7.502, 7.744], [10.718, 8.957, 10.683]]}}, "structure_relaxed_by_dft": {"cubic_cell_side_angstrom": 11.234, "positions_angstrom": {"Ba": [[3.147, 0.458, 6.86], [7.739, 0.223, 0.128]], "N": [[9.193, 8.402, 2.5], [1.157, 8.675, 10.632], [10.345, 10.08, 0.588], [2.488, 4.228, 1.922], [10.808, 10.587, 3.402], [0.361, 4.905, 2.831], [1.384, 10.302, 8.223], [1.948, 10.096, 1.968], [2.641, 6.134, 3.988], [5.331, 4.257, 1.534], [0.655, 1.841, 2.702], [1.701, 5.562, 6.54]], "O": [[3.541, 8.723, 3.694], [9.154, 1.124, 4.999], [9.169, 0.923, 2.425], [10.391, 1.704, 0.362], [0.81, 2.912, 9.981], [1.385, 5.365, 9.4], [4.227, 7.399, 5.834], [4.027, 4.102, 10.593], [4.163, 4.813, 5.85], [10.789, 7.184, 6.03], [2.403, 0.061, 4.015], [4.085, 10.953, 11.052], [9.633, 3.402, 2.097], [6.665, 8.683, 3.693], [6.181, 6.358, 7.11], [10.201, 9.4, 9.168], [1.601, 7.213, 1.705], [3.568, 8.548, 0.633], [5.257, 6.487, 10.988], [7.457, 1.987, 9.821], [8.662, 7.055, 7.393], [6.865, 8.98, 7.187], [1.388, 7.627, 8.088], [7.401, 7.553, 0.736], [9.483, 4.866, 6.217], [4.821, 10.656, 2.906], [1.804, 8.213, 5.544], [9.891, 7.556, 11.12], [5.802, 9.11, 10.683], [2.069, 3.513, 4.533], [3.494, 1.71, 9.575], [8.788, 9.773, 4.705], [7.318, 11.171, 3.299], [10.274, 4.397, 8.726], [6.755, 4.501, 10.329], [5.204, 10.979, 7.9], [9.564, 2.337, 7.184], [8.504, 7.022, 4.779], [7.774, 4.013, 8.008], [10.723, 0.704, 9.309], [2.847, 3.669, 8.114], [3.793, 6.053, 8.162], [1.58, 0.7, 11.038], [7.14, 7.408, 9.336], [5.732, 10.564, 5.392], [9.156, 5.869, 1.767], [10.231, 11.021, 6.995], [3.479, 8.941, 9.282], [5.41, 3.2, 8.519], [10.879, 4.798, 0.128], [3.595, 1.993, 0.993], [7.655, 0.315, 7.017]], "Si": [[1.053, 0.093, 2.991], [6.118, 10.236, 3.847], [2.633, 4.908, 5.213], [6.398, 7.59, 10.723], [3.072, 7.618, 4.724], [10.295, 1.954, 1.952], [9.348, 6.48, 6.066], [6.92, 3.324, 9.194], [5.527, 4.906, 0.042], [10.996, 10.625, 8.362], [4.216, 9.399, 10.643], [2.359, 5.247, 8.105], [1.848, 8.917, 9.026], [10.272, 9.646, 2.143], [8.925, 7.331, 1.169], [1.36, 3.428, 3.014], [3.272, 10.182, 3.084], [8.942, 0.018, 3.853], [6.37, 10.528, 6.945], [1.972, 8.642, 0.917], [0.166, 4.399, 9.885], [3.158, 1.02, 11.004], [0.271, 1.467, 10.462], [1.837, 5.802, 2.5], [9.295, 3.891, 7.522], [9.11, 0.89, 6.6], [10.336, 4.79, 1.679], [3.965, 3.199, 9.183], [8.268, 8.415, 3.984], [1.055, 7.185, 6.562], [4.644, 6.125, 6.751], [3.875, 3.596, 1.205], [7.167, 7.5, 7.736], [10.679, 8.924, 10.658]]}}, "run_times": ["melt and quench on the learned potential PET-MAD-S 1.6 (with VASP's single points, to correct its pressure), 6 runs (97 to 100 atoms): 5,635 to 6,951 s each on 4 vCPUs (AMD EPYC).", "r²SCAN+rVV10 relaxation in VASP, 6 runs (97 to 100 atoms): 338 to 696 s each on 16 vCPUs (AMD EPYC, Intel Xeon).", "r²SCAN response to a field in VASP, 4 runs (97 to 100 atoms): 760 to 961 s each on 16 vCPUs (Intel Xeon).", "r²SCAN response to a field in VASP (again, by damped steps, as the Born charges had missed their sum rule), 2 runs (97 to 100 atoms): 1,122 to 1,528 s each on 16 vCPUs (AMD EPYC, Intel Xeon).", "r²SCAN+rVV10 force constants in VASP, 4 runs (97 to 100 atoms): 405 to 521 s each on 16 vCPUs (AMD EPYC, Intel Xeon).", "r²SCAN+rVV10 elastic constants in VASP, 6 runs (97 to 100 atoms): 737 to 1,424 s each on 16 vCPUs (AMD EPYC, Intel Xeon).", "HSE06 levels in VASP, 4 runs (97 to 100 atoms): 136 to 256 s each on 16 vCPUs (AMD EPYC, Intel Xeon).", "r²SCAN optical spectrum in VASP, 4 runs (97 to 100 atoms): 399 to 870 s each on 16 vCPUs (AMD EPYC, Intel Xeon)."]}